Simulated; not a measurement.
{"formula": "Sr2Ga2SiO7", "space_group": "P2_1", "property": "Pockels effect", "method": {"name": "r²SCAN perturbation theory for χ⁽²⁾, the Raman tensors, the Born charges and the vibrations at Γ, in a clamped cell at 0 K and at low optical frequency", "program": "The DFT code, with our own scripts for combining those by Veithen, Gonze and Ghosez's formula", "known_error": "In our tests on ten bulk crystals with gaps over 1.5 eV in r²SCAN, a main entry was typically 16% from the measured one and 0.6 to 1.3 times it, but three or four times off against films of AlN and GaN, and other entries were rougher."}, "notes": ["r is in Voigt's notation, with x, y and z along a, b and c. Symmetry gives the entries that aren't listed, and all change sign in the inverted crystal.", "Each largest value is over all polarisations of the light and directions of the field. The field's sense, which isn't given, is the one that makes r positive, and its parts' signs follow that.", "A field E changes the refractive index n by −n³rE/2.", "The electrons' and the ions' parts are given for the six largest entries only.", "The remaining notes are on the crystal's structure and ground state.", "The gap in r²SCAN is typically 20 to 30% too narrow, by our tests."], "structure": {"cell": {"a": 5.315, "b": 7.971, "c": 7.98, "beta": 90.33}, "sites": [["Sr", "2a", -0.0002, 0, 0.4043], ["Sr", "2a", 0.0168, 0.3218, 0.0779], ["Ga", "2a", 0.4714, 0.5239, 0.893], ["Ga", "2a", 0.4982, 0.6654, 0.2556], ["Si", "2a", 0.4515, 0.8078, 0.6088], ["O", "2a", 0.194, 0.0238, 0.1134], ["O", "2a", 0.2477, 0.3069, 0.3954], ["O", "2a", 0.2985, 0.3342, 0.8189], ["O", "2a", 0.3015, 0.5823, 0.087], ["O", "2a", 0.3097, 0.7487, 0.433], ["O", "2a", 0.3195, 0.9904, 0.6499], ["O", "2a", 0.3288, 0.6826, 0.7486]], "relaxed_in": "r²SCAN", "starting_structure": "a guess, made by putting other elements into another crystal's structure, and relaxing or resizing it with learned potentials"}, "values": {"largest_r_pm_per_V": 0.61, "largest_n3r_pm_per_V": 3.17, "largest_n3r_over_the_permittivity_along_the_field_pm_per_V": 0.34, "of_the_largest_r": {"light_polarised": "at θ = 39° from z and φ = 180° from x", "field": "along b", "electrons_part_pm_per_V": -0.01, "ions_part_pm_per_V": 0.62, "clamped_permittivity_along_the_field": 9.22, "vibrations_that_give_most": [{"frequency_cm-1": 248, "part_pm_per_V": 0.69, "kinetic_energy": "87% on O and 10% on Ga"}]}, "r_pm_per_V": {"r63": 0.49, "r52": 0.46, "r32": -0.24, "r22": -0.11, "r41": -0.1, "r61": -0.08, "r43": 0.07, "r12": -0.06}, "electrons_parts_pm_per_V": {"r63": -0.01, "r52": -0.01, "r32": 0.06, "r22": -0.18, "r41": -0.01, "r61": -0.08}, "ions_parts_pm_per_V": {"r63": 0.5, "r52": 0.47, "r32": -0.29, "r22": 0.07, "r41": -0.09, "r61": 0.0}, "refractive_indices_for_light_polarised": {"at θ = 83° from z and φ = 0° from x": 1.72, "along b": 1.73, "at θ = 7° from z and φ = 180° from x": 1.73}}, "ground_state": {"method": "r²SCAN", "program": "dft", "energy_above_hull_meV_per_atom": 0, "magnetic_order": "none"}, "notes_on_the_results": {"notes": ["The electrons' response keeps r²SCAN's own gap, which is about 4.2 eV on its k-mesh, though a mesh can miss the band edges. The cell is clamped, as above its acoustic resonances, so the part that a piezoelectric strain adds is left out.", "The product n³r is largest for about the same light and field as r.", "The ratio of n³r to the clamped permittivity along the field is largest for about the same light and field as r."]}, "run_times": {"this_property": ["r²SCAN DFPT Raman tensors and χ⁽²⁾ with their ground state (24 atoms, 12 k-points, 45-point k-mesh for the density and further k-points of its own for the field's response): 76 s on 16 vCPUs (AMD EPYC).", "r²SCAN DFPT Γ-point phonons, permittivity and Born charges with their ground state (24 atoms, 24 k-points, further k-points of its own for the field's response): 2.2 min on 16 vCPUs (Intel Xeon).", "Together these used 55 vCPU-minutes."]}}